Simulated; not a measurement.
{"formula": "Mg2Ir5B2P", "space_group": "P4/mbm", "property": "optical response and colour of a metal", "method": {"name": "r²SCAN", "program": "dft", "known_error": "In our tests on 21 metals, its reflectance near 633 nm missed the measured one by 4 percentage points in the median, but by 19 to 28 in copper, TiN and AuAl₂, and in an earlier test by 38 in VN."}, "notes": ["The spectrum is that of independent particles, without local fields or spin–orbit coupling. The free electrons' damping isn't calculated, but taken as 0.1 eV. The transitions between bands are smeared by 0.1 eV, and their lifetimes, which would smooth peaks and dips, are left out.", "A reflectance is a flat surface's at normal incidence, and the colour is that of its mirror reflection in daylight. They and ε are means over polarisations. The film is free-standing and has that mean ε, and the sunlight is AM1.5G. The sphere is far smaller than the wavelength, and a value for a range is a mean over photon energy.", "The lowest plasmon is taken as the first energy at which ε₁ rises through zero with an ε₂ under 2, or under 5 if that zero is sharp. The strongest peak of energy loss can lie far higher. Over 8 eV ε₁ often grazes zero, so the plasmon can be many eV wide, and another zero could have counted. Its energy hasn't been tested against measurement."], "values": {"unscreened_plasma_energy_of_free_electrons_eV": 4.2, "least_unscreened_plasma_energy_over_polarisations_eV": 3.29, "polarisation_of_plasmon_and_onset": "along c", "lowest_plasmon_eV": 23.65, "interband_onset_eV": null, "reflectance_percent": {"450 nm": 47, "550 nm": 46, "633 nm": 45, "650 nm": 45}, "permittivity_at_633_nm": {"ε1": 6.5, "ε2": 17}, "interband_ε2": {"0.5 eV": 24, "0.75 eV": 26, "1 eV": 22, "1.25 eV": 16, "1.5 eV": 15, "2 eV": 16, "3 eV": 16, "5 eV": 9.3}, "colour_CIELAB": {"L*": 73, "a*": 0, "b*": -2, "C*": 2}, "sunlight_absorbed_by_an_opaque_piece_percent": 48, "daylight_through_a_10_nm_film_percent": 27, "width_of_hyperbolic_range_eV": 0.0, "absorption_of_a_small_sphere_in_water_um2_per_um3": {"400 to 700 nm": 12, "700 to 1350 nm": 7.2}, "mean_interband_ε2_from_800_to_2500_nm": 20}, "structure": {"cell": {"a": 9.286, "c": 2.925}, "sites": [["Mg", "4g", 0.1741, 0.6741, 0], ["Ir", "2c", 0, 0.5, 0.5], ["Ir", "8j", 0.0731, 0.2089, 0.5], ["B", "4g", 0.3735, 0.8735, 0], ["P", "2a", 0, 0, 0]], "relaxed_in": "r²SCAN", "starting_structure": "a calculated one from the Open Quantum Materials Database"}, "ground_state": {"method": "r²SCAN", "program": "dft", "energy_above_hull_meV_per_atom": 8, "magnetic_order": "none"}, "notes_on_the_results": {"notes": ["The free electrons' plasma energy is 4.20 eV (3.3 across c and 5.6 along c). The plasmon is given for light polarised along c, where the crystal conducts best. That polarisation's ε₁ first rises through zero at 1.44 eV, but with an ε₂ of 6.6 that is too damped to count as a plasmon. The lowest zero that is sharp, or has little loss, is the plasmon at 23.65 eV.", "For light polarised along c, the ε₂ of the transitions between bands is already over 1 at 0.3 eV, the lowest energy that is looked at, so no onset is given. A clear window, in which it stays under 1 just above the plasmon, is looked for only where the plasmon lies under 5 eV.", "At 633 nm, by axis, ε is 7.1 + 20i across c and 5.2 + 10i along c. Depending on the polarisation, it reflects 49% across c and 37% along c, a contrast of 12 points.", "Between 0.5 and 5 eV, a small sphere of it in water absorbs with its most prominent peak at 1.35 eV, where its cross-section for each volume is 12 μm² per μm³ and ε is −3.4 + 6.3i for the polarisation that absorbs most. By 5 eV that cross-section has risen further, to 44. The sphere's plasmon needs ε₁ near −3.5 and a small ε₂.", "From 0.63 eV to 1.43 eV, ε₁ is negative for one polarisation and positive for another, and that is the widest of several such stretches. But to count as hyperbolic it has to be larger in size than ε₂ in both, and no such range is 0.05 eV wide. Within that stretch it comes nearest at 1.38 eV, where ε is 6.3 + 20i across c and −2.2 + 6.4i along c."]}, "run_times": {"this_property": ["r²SCAN single point with independent-particle optics (20 atoms, 256 k-points, 248 bands, k·p interpolation between the k-points): 4.1 min on 4 vCPUs (AMD EPYC)."]}}